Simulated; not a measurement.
{"material": "amorphous Zr₇₆Si₁₃Al₁₁ oxide", "family": "amorphous high-κ oxides", "design": {"base": "Zr", "second": "Si", "second_percent": 13, "third": "Al", "third_percent": 11, "fourth": null, "fourth_percent": 0, "nitrogen": 0}, "nominal_atomic_percent": {"Al": 3.74, "O": 66.04, "Si": 4.41, "Zr": 25.81}, "method": "One cell of this glass, which learned potentials quenched from the melt and DFT then relaxed. One cell's values scatter about the glass's. Springs kept the hot anions from pairing. So fast a quench leaves more disorder than a real glass has, and the composition may really crystallise or unmix. VASP then calculated the cells in r²SCAN+rVV10 at one k-point, without spin. A cell counts as relaxed if no force is over 0.15 eV/Å. A learned potential proposes how the ions follow a strain or a field, and directions in which it slides are pinned. That can leave one cell's modulus a fifth too high. The moduli are Voigt's averages, an upper bound. Neighbours are counted within 1.32 times the cation's usual distance to its three nearest anions, and their means are over the cations. The mean bond length averages each kind of bond's median. The formation energy is from the elements' crystals and molecules, whose runs had their own cutoff and k-meshes, with no correction. The electrons' responses are plain r²SCAN's. The spectrum is of independent electrons on a finer mesh, with the empty bands raised by HSE06's shift. Tauc's line is fitted where α is 30,000 to 200,000 per cm, and no gap is given where it ends well below the cells' lowest transitions. The index is at 633 nm, from ε∞ in a finite field, with that spectrum's dispersion.", "check_against_measurements": {"summary": "Against measurements on dense films and bulk glasses of oxides and oxynitrides, this method's mean error, and its root-mean-square error in a change, were: density 1% low and 5% (45 cases); Young's modulus 18% low and 21% (29 cases); index 1% high and 3% (34 cases); dielectric constant κ 3% low and 37% (76 cases); Tauc gap 13% low and 23% (31 cases, and 1 with no value). Over amorphous materials of all sorts, they were 1% high and 2% for 50 bond lengths, and 1% high and 13% for 53 coordination numbers. No formation energy or thermal conductivity was compared.", "properties": {"density": {"bar": "met", "least_change_taken_as_resolved": "12%"}, "Young's modulus": {"bar": "missed, with an error in a change of 21% (23% among films), against a bar of 11% and 64% for predicting no change", "least_change_taken_as_resolved": "26%"}, "refractive index": {"bar": "missed, with an error in a change of 4.1% among films, against a bar of 3.5% and 19% for predicting no change", "least_change_taken_as_resolved": "7%"}, "dielectric constant κ": {"bar": "missed, with an error in a change of 37% (45% among films), against a bar of 15% and 90% for predicting no change", "least_change_taken_as_resolved": "57%"}, "Tauc gap": {"bar": "missed, with an error in a change of 23%, against a bar of 9% and 39% for predicting no change", "least_change_taken_as_resolved": "26%"}, "mean bond length": {"bar": "missed, with an error in a change of 2.7% among films, against a bar of 2% and 22% for predicting no change", "least_change_taken_as_resolved": "4%"}, "mean coordination number": {"bar": "missed, with an error in a change of 13% (15% among films), against a bar of 10% and 69% for predicting no change", "least_change_taken_as_resolved": "17%"}}}, "known_limit": "In the comparison with measurements, five of nine films with much La or Zr had a calculated κ of 1.6 to 1.8 times the measured one, though two of LaLuO₃ had a third too little. So a rise in κ that comes from adding either may not be real.", "atoms_in_the_cell": {"Al": 4, "O": 66, "Si": 4, "Zr": 26}, "density_g_per_cm3": 4.948, "youngs_modulus_gpa": 144.452, "mean_coordination": 6.029, "mean_bond_length_angstrom": 2.061, "formation_energy_ev_per_atom": -3.527, "static_dielectric_constant": 19.096, "refractive_index": 2.072, "tauc_gap_ev": 5.19, "bulk_modulus_gpa": 124.751, "shear_modulus_gpa": 55.26, "electronic_dielectric_constant": 4.16, "hse06_gap_between_levels_at_gamma_ev": 5.135, "failures": [], "structure_from_the_learned_potential": {"cubic_cell_side_angstrom": 10.711, "positions_angstrom": {"Al": [[4.627, 0.623, 5.646], [10.541, 6.37, 0.989], [10.361, 1.16, 6.982], [4.946, 2.382, 3.107]], "O": [[6.367, 0.261, 5.838], [1.498, 6.424, 0.278], [9.055, 8.803, 3.251], [9.446, 9.351, 5.671], [7.72, 1.582, 9.442], [10.458, 7.041, 7.225], [2.182, 2.655, 0.398], [0.585, 7.789, 4.329], [7.711, 3.0, 1.443], [8.988, 10.645, 7.997], [0.155, 8.256, 1.296], [9.039, 0.835, 3.025], [8.699, 6.591, 1.218], [3.626, 7.285, 10.067], [8.241, 5.981, 7.661], [6.448, 10.02, 8.734], [3.464, 5.072, 1.777], [4.422, 2.184, 4.857], [7.113, 8.474, 0.199], [6.567, 6.361, 3.662], [1.802, 3.723, 4.156], [5.491, 6.785, 1.405], [2.113, 5.99, 6.956], [5.273, 3.981, 9.636], [0.523, 2.1, 2.525], [3.896, 0.691, 7.237], [4.369, 8.503, 7.759], [1.269, 8.436, 9.039], [1.587, 10.541, 0.886], [2.874, 7.923, 2.379], [5.613, 4.011, 3.557], [8.14, 3.243, 7.591], [4.528, 10.356, 1.769], [4.181, 7.964, 4.599], [6.223, 1.093, 3.315], [2.317, 8.664, 6.305], [3.026, 3.405, 6.808], [3.706, 5.534, 4.784], [8.816, 1.244, 5.907], [10.459, 1.966, 8.577], [2.319, 1.134, 9.201], [7.709, 4.551, 9.835], [6.715, 4.634, 5.7], [3.141, 2.034, 2.693], [9.796, 0.163, 0.277], [10.108, 3.032, 0.198], [0.07, 4.857, 2.004], [5.007, 2.412, 1.334], [10.066, 5.824, 9.914], [6.118, 6.587, 9.34], [8.843, 6.925, 5.14], [2.862, 4.675, 9.388], [9.048, 8.435, 9.276], [0.494, 4.366, 8.139], [6.883, 0.369, 0.813], [0.732, 2.111, 5.88], [3.578, 9.731, 10.038], [0.962, 10.415, 3.662], [6.682, 9.407, 2.971], [3.255, 10.699, 4.688], [8.384, 4.275, 3.634], [4.886, 5.538, 7.204], [0.81, 10.538, 7.326], [4.832, 1.462, 9.792], [10.048, 4.799, 5.86], [5.597, 2.811, 7.382]], "Si": [[9.359, 6.103, 6.458], [6.053, 10.678, 2.145], [6.969, 4.809, 4.103], [9.771, 8.15, 4.595]], "Zr": [[7.347, 1.33, 7.422], [4.674, 4.013, 5.674], [8.047, 10.246, 9.948], [7.246, 7.61, 2.159], [1.305, 6.046, 8.9], [2.127, 8.414, 0.416], [3.732, 2.675, 8.571], [2.328, 8.918, 4.274], [1.844, 3.794, 2.068], [6.596, 4.683, 7.977], [3.724, 7.068, 6.421], [8.124, 6.724, 9.891], [1.228, 4.198, 6.088], [8.031, 10.708, 4.482], [2.73, 9.982, 8.013], [6.495, 2.569, 10.709], [4.267, 5.508, 10.586], [5.289, 8.573, 9.545], [9.501, 3.755, 9.096], [1.829, 1.523, 4.184], [10.287, 8.982, 7.754], [4.288, 6.544, 3.068], [10.448, 10.144, 2.063], [9.396, 3.135, 2.316], [3.542, 0.97, 0.571], [0.6, 1.479, 10.357]]}}, "structure_relaxed_by_dft": {"cubic_cell_side_angstrom": 10.698, "positions_angstrom": {"Al": [[4.612, 0.622, 5.637], [10.528, 6.357, 0.995], [10.349, 1.164, 6.965], [4.94, 2.391, 3.098]], "O": [[6.349, 0.256, 5.833], [1.499, 6.409, 0.293], [9.041, 8.781, 3.238], [9.447, 9.343, 5.653], [7.712, 1.568, 9.424], [10.453, 7.04, 7.203], [2.162, 2.639, 0.411], [0.584, 7.756, 4.308], [7.676, 2.993, 1.469], [8.986, 10.632, 7.979], [0.153, 8.241, 1.289], [9.02, 0.818, 3.014], [8.696, 6.58, 1.224], [3.598, 7.258, 10.025], [8.245, 5.964, 7.673], [6.434, 9.998, 8.722], [3.475, 5.063, 1.773], [4.429, 2.183, 4.851], [7.105, 8.455, 0.208], [6.55, 6.363, 3.648], [1.81, 3.738, 4.148], [5.475, 6.789, 1.391], [2.121, 5.994, 6.958], [5.277, 3.963, 9.606], [0.52, 2.096, 2.532], [3.877, 0.701, 7.227], [4.366, 8.501, 7.748], [1.271, 8.446, 9.03], [1.579, 10.532, 0.891], [2.868, 7.919, 2.369], [5.608, 4.016, 3.559], [8.131, 3.243, 7.584], [4.519, 10.349, 1.783], [4.188, 7.968, 4.588], [6.218, 1.106, 3.31], [2.31, 8.659, 6.293], [3.029, 3.415, 6.801], [3.695, 5.539, 4.785], [8.801, 1.247, 5.899], [10.443, 1.968, 8.558], [2.318, 1.123, 9.2], [7.702, 4.539, 9.84], [6.717, 4.643, 5.697], [3.136, 2.047, 2.699], [9.778, 0.145, 0.263], [10.073, 3.011, 0.201], [0.066, 4.845, 1.999], [4.995, 2.419, 1.327], [10.061, 5.818, 9.911], [6.101, 6.565, 9.338], [8.814, 6.917, 5.142], [2.868, 4.663, 9.391], [9.035, 8.414, 9.259], [0.501, 4.369, 8.13], [6.885, 0.36, 0.816], [0.732, 2.119, 5.873], [3.579, 9.718, 10.043], [0.948, 10.396, 3.663], [6.676, 9.402, 2.985], [3.244, 10.694, 4.676], [8.388, 4.291, 3.63], [4.885, 5.539, 7.192], [0.815, 10.535, 7.306], [4.831, 1.45, 9.784], [10.032, 4.784, 5.857], [5.59, 2.803, 7.354]], "Si": [[9.348, 6.093, 6.457], [6.049, 10.667, 2.149], [6.968, 4.819, 4.099], [9.757, 8.129, 4.583]], "Zr": [[7.331, 1.331, 7.405], [4.674, 4.01, 5.662], [8.038, 10.222, 9.931], [7.25, 7.615, 2.156], [1.325, 6.036, 8.904], [2.121, 8.403, 0.42], [3.73, 2.653, 8.553], [2.321, 8.907, 4.263], [1.854, 3.81, 2.071], [6.584, 4.678, 7.966], [3.73, 7.066, 6.407], [8.117, 6.706, 9.883], [1.235, 4.211, 6.079], [8.016, 10.682, 4.478], [2.72, 9.966, 8.012], [6.495, 2.561, 10.696], [4.3, 5.501, 10.571], [5.274, 8.56, 9.535], [9.493, 3.754, 9.081], [1.811, 1.524, 4.172], [10.276, 8.977, 7.738], [4.286, 6.541, 3.061], [10.435, 10.127, 2.056], [9.379, 3.128, 2.312], [3.528, 0.97, 0.58], [0.59, 1.468, 10.339]]}}, "run_times": ["melt and quench on the learned potential PET-MAD-S 1.6 (with VASP's single points, to correct its pressure), 6 runs (98 to 103 atoms): 6,033 to 8,290 s each on 4 vCPUs (AMD EPYC).", "r²SCAN+rVV10 relaxation in VASP, 6 runs (98 to 103 atoms): 272 to 501 s each on 16 vCPUs (AMD EPYC, Intel Xeon).", "r²SCAN response to a field in VASP, 4 runs (100 to 103 atoms): 1,033 to 2,156 s each on 16 vCPUs (AMD EPYC, Intel Xeon).", "r²SCAN+rVV10 force constants in VASP, 4 runs (100 to 103 atoms): 447 to 573 s each on 16 vCPUs (AMD EPYC, Intel Xeon).", "r²SCAN+rVV10 elastic constants in VASP, 6 runs (98 to 103 atoms): 648 to 1,233 s each on 16 vCPUs (AMD EPYC).", "HSE06 levels in VASP, 4 runs (100 to 103 atoms): 281 to 313 s each on 16 vCPUs (AMD EPYC).", "r²SCAN optical spectrum in VASP, 4 runs (100 to 103 atoms): 569 to 987 s each on 16 vCPUs (AMD EPYC, Intel Xeon)."]}